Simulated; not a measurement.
{"formula": "CsNiScF6", "space_group": "Imma", "property": "refractive index and optical absorption", "method": {"name": "r²SCAN+U by independent particles, moved to HSE06's gap, without excitons, local fields, phonons or spin–orbit coupling", "program": "dft", "known_error": "We have no test on magnets, and in our tests on 54 other crystals with direct gaps over 1.2 eV, it missed the refractive index measured below the gap by 3% on average."}, "notes": ["In a magnet one shift for all transitions is crude, and those within an ion's own shell, which colour many such crystals, are missing.", "The onsets share the error of HSE06's gap. In our tests on 44 magnetic insulators of 3d metals, HSE06 missed the measured gap, mostly an edge of absorption, by 0.7 eV on average, and was usually too wide.", "The remaining notes are on the crystal's structure and ground state.", "In our tests on five chlorides and bromides, the gap in r²SCAN with a U was up to 1.5 eV too narrow. We have tested no fluoride, whose gap may be several eV too narrow.", "r²SCAN+U can choose the wrong magnetic order, or give one to a crystal that really has none."], "structure": {"cell": {"a": 7.382, "b": 7.603, "c": 10.566}, "sites": [["Cs", "4e", 0, 0.25, 0.6031], ["Ni", "4c", 0.25, 0.25, 0.25], ["Sc", "4a", 0, 0, 0], ["F", "4e", 0, 0.25, 0.316], ["F", "4e", 0, 0.25, 0.9291], ["F", "16j", 0.1965, 0.0595, 0.1224]], "relaxed_in": "r²SCAN+U (U = 2.4 eV on Ni)", "starting_structure": "a calculated one from the Alexandria database"}, "values": {"refractive_index_at_long_wavelengths": 1.49, "electronic_permittivity": 2.23, "refractive_index_at_589_nm": 1.5, "refractive_index_at_589_nm_by_polarisation": {"along a": 1.52, "along b": 1.49, "along c": 1.51}, "birefringence_at_long_wavelengths": 0.024, "birefringence_at_589_nm": 0.026, "abbe_number": 74, "onset_of_direct_absorption_at_1_per_μm_eV": 6.61, "onset_above_band_gap_eV": 0.41, "onset_of_direct_absorption_at_10_per_μm_eV": 7.61, "direct_absorption_at_589_nm_per_μm": 0, "efficiency_of_an_ideal_solar_cell_0.5_μm_thick_by_direct_absorption_percent": 0.0}, "ground_state": {"method": "r²SCAN+U", "program": "dft", "energy_above_hull_meV_per_atom": 0, "magnetic_order": "antiferromagnetic"}, "notes_on_the_results": {"notes": ["Every transition is moved up by 1.21 eV, which makes the least direct gap 6.21 eV, as in HSE06. That is also its band gap, to within 0.02 eV.", "The transition across r²SCAN+U's least direct gap is forbidden or nearly so: its Kane energy 2|p|²/m is under 0.01 eV. The first transition at that point whose mean Kane energy is 1 eV or more lies 2.75 eV higher.", "Direct absorption that is under 1 per μm, but can still matter in a thick piece, begins at the least direct gap of 6.21 eV.", "Some polarisation reaches 1 per μm at 6.52 eV, and at 7.04 eV all of them do, a spread of 0.52 eV. By axis, it is first reached at 6.52 eV along a, 7.04 eV along b and 6.66 eV along c. In between, the strongest absorption falls back to 1.7 per μm, at 6.84 eV.", "Up to 13 eV, the mean ε₂, smoothed by 0.1 eV, has peaks of 0.32 at 7.6 eV and 2.0 at 10.3 eV."]}, "run_times": {"this_property": ["HSE06 single point with band energies (36 atoms, 8 k-points, bands at 4 k-points, spin-polarised): 98 s on 16 vCPUs (Intel Xeon).", "r²SCAN+U single point with independent-particle optics (36 atoms, 64 k-points, 320 bands, k·p interpolation between the k-points, spin-polarised): 4.8 min on 16 vCPUs (Intel Xeon).", "r²SCAN+U single point with independent-particle optics (36 atoms, 64 k-points, 1 k-point for the optics, 113 empty bands, spin-polarised): 84 s on 16 vCPUs (Intel Xeon).", "Together these used 2.1 vCPU-hours."]}}